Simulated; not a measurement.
{"conductor": "Cu (fcc)", "boundary": "Σ19 (331)[1-10] symmetric tilt boundary", "disorientation_deg": 26.5, "guest": "Ta", "series": ["The resistance that guests add to the Σ19 (331)[1-10] symmetric tilt boundary of Cu (fcc)", "The resistance that Ta adds to conductors' grain boundaries"], "method": "Landauer transmission at zero bias between two semi-infinite perfect crystals, from plane-wave PAW DFT in our DFT code, in r²SCAN, PBEsol and LAK (the meta-GGA of Lebeda, Aschebrock and Kümmel), all on one structure. The junction's potential comes from a slab of 130 atoms, with about 15 Å or more of each crystal, k-points that span 38 Å or more, a Gaussian smearing of 0.1 eV and no search for lower electronic states. Each crystal's potential comes from a bulk run of its own. The plane waves fade out smoothly around 450 eV in r²SCAN, 360 eV in PBEsol and 570 eV in LAK. The conductance per area, G, is averaged over the electrons' energies at 300 K, with the atoms at rest, and is summed over 712 inequivalent k-points in r²SCAN, which the program refined. With G₁ and G₂ the perfect crystals' ballistic conductances, the specific resistance is 1/G − (1/G₁ + 1/G₂)/2, a formula that takes the arriving electrons' directions to be randomised. 1 fΩ m² is 10⁻¹⁵ Ω m². Those sizes and methods are of the cell with 3.59 guests per nm². The clean boundary has the same cutoffs, in its own repeat.", "structure_found_by": "The clean boundary is flat, ordered and at 0 K. 4,883 trials on interatomic potentials, ranked by the learned potential PET-MAD, proposed its forms. r²SCAN relaxed the best in a periodic bicrystal, whose boundaries are about 12 Å apart, and this is the lowest that ended soundly, or the simplest that ties with it. It was then set between two perfect crystals at r²SCAN's lattice, which were held at the offset of that bicrystal's grains, and r²SCAN relaxed the 24 Å between them again, in a slab with about 7 Å or more of each. At 0.9 guests per nm², a learned potential proposed the guest's sites, r²SCAN relaxed 7 of them, and the lowest sound one was taken. Each denser cell starts from that site in a smaller repeat, with no new search, so it needn't be the lowest form at its coverage, and whether it would form wasn't calculated. Every cell was relaxed as a bicrystal with guests at one of its two boundaries, whose grains could part and slide, and then between perfect crystals as the clean one was. The guests are an ordered array, and not a random one. The dilute guest had no moment over 0.1 μB, so no cell has spin.", "tests": "On 15 ordered grain boundaries in 11 conductors, 25 Å of each crystal in the slab changed the resistance by at most 0.5%. Relaxing a region about 10 Å thicker around each of those boundaries changed its resistance by at most 2%. As a second code, SIESTA with TBtrans repeated 200 of our smaller ordered boundaries in PBEsol, on the same structures and by the same formula. Of those, 95 had a guest, and 183 were drawn at random. It gave no result on 2 more. Our DFT code's whole resistance differed from SIESTA's by a median 1.3%, and by at most 20%. In seven null tests, in which the guest was the host's own atom in a shaken supercell, the resistance came within 1.5% of the clean boundary's, and our margin for a real change is twice that. Without the refined run, what the guests add in the main method moved by a median 0.2% of the clean boundary's resistance, and by at most 3%, in 51 cells of 19 cases. A null test at copper's coherent twin was then 3.6% off, so without that run the margin is 7% at a boundary that reflects under a tenth.", "lab_check": "We found no usable measurement of what a known amount of an impurity adds to a boundary's resistance. On elemental metals' clean boundaries this method missed its lab check, as in earlier studies, since real polycrystals resisted up to several times as much.", "the_dilute_site": {"about": "In r²SCAN, PBEsol and RPBE, on r²SCAN's structures, scaled to each method's lattice, at a fixed length and at 0 K. A negative energy favours the boundary over the guest's lowest site in the bulk. In 20 tests, twice the area moved such an energy by about 0.04 eV on average (3 to 6% of the mean size), and by 0.2 eV at most. The lab check above isn't of these energies.", "sort": "in place of Cu", "distance_from_the_boundary's_plane_A": 2.29, "segregation_energy_eV": {"r²SCAN": -0.52, "PBEsol": -0.53, "RPBE": -0.41}}, "by_coverage": [{"guests_per_nm2": 0.9, "guests'_spacing_along_their_rows_and_between_those_A": [10.1, 11.0], "doubts": ["Some of these results are doubtful; see the notes after them."], "results": {"r²SCAN": {"specific_resistance_fOhm_m2": 0.448, "conductance_per_fOhm_m2": 0.7614, "perfect_crystal's_ballistic_conductance_per_fOhm_m2": 1.16, "percent_of_channels_reflected": 34.1, "program's_estimate_of_the_k_sum's_error_in_the_conductance_percent": 0.8}, "PBEsol": {"specific_resistance_fOhm_m2": 0.444, "conductance_per_fOhm_m2": 0.7639, "perfect_crystal's_ballistic_conductance_per_fOhm_m2": 1.16, "percent_of_channels_reflected": 33.9, "program's_estimate_of_the_k_sum's_error_in_the_conductance_percent": 0.7}, "LAK": {"specific_resistance_fOhm_m2": 0.456, "conductance_per_fOhm_m2": 0.7553, "perfect_crystal's_ballistic_conductance_per_fOhm_m2": 1.15, "percent_of_channels_reflected": 34.5, "program's_estimate_of_the_k_sum's_error_in_the_conductance_percent": 0.7}}, "clean_boundary's_specific_resistance_fOhm_m2": {"r²SCAN": 0.255, "PBEsol": 0.252, "LAK": 0.264}, "added_resistance_fOhm_m2": {"r²SCAN": 0.194, "PBEsol": 0.192, "LAK": 0.193}, "added_as_percent_of_the_clean": {"r²SCAN": 76, "PBEsol": 76, "LAK": 73}, "agreement": "All 3 methods with a value have it raise the resistance, by 73% to 76%.", "in_r²SCAN": {"guest's_neighbours_within_1.25_times_its_shortest_bonds_A": {"Cu": [2.58, 2.58, 2.63, 2.63, 2.64, 2.64, 2.64, 2.64, 2.67, 2.67, 2.74, 2.76, 2.76]}, "widening_over_the_clean_boundary_A": 0.03, "grains'_slide_from_the_start_A": 0.04, "largest_change_in_a_distance_under_3.5_A_from_the_start_A": 0.02, "guest's_Bader_charge_e": 1.19}, "notes_on_the_results": {"doubts": ["In r²SCAN and PBEsol and LAK this cell or the clean one lacks the second, refined self-consistent run, so their difference is less sure."]}}, {"guests_per_nm2": 3.59, "guests'_spacing_along_their_rows_and_between_those_A": [2.5, 11.0], "doubts": ["Some of these results are doubtful; see the notes after them."], "results": {"r²SCAN": {"specific_resistance_fOhm_m2": 0.596, "conductance_per_fOhm_m2": 0.6848, "perfect_crystal's_ballistic_conductance_per_fOhm_m2": 1.16, "percent_of_channels_reflected": 40.8, "program's_estimate_of_the_k_sum's_error_in_the_conductance_percent": 0.6}, "PBEsol": {"specific_resistance_fOhm_m2": 0.594, "conductance_per_fOhm_m2": 0.6864, "perfect_crystal's_ballistic_conductance_per_fOhm_m2": 1.16, "percent_of_channels_reflected": 40.7, "program's_estimate_of_the_k_sum's_error_in_the_conductance_percent": 0.6}, "LAK": {"specific_resistance_fOhm_m2": 0.604, "conductance_per_fOhm_m2": 0.6804, "perfect_crystal's_ballistic_conductance_per_fOhm_m2": 1.16, "percent_of_channels_reflected": 41.1, "program's_estimate_of_the_k_sum's_error_in_the_conductance_percent": 0.6}}, "clean_boundary's_specific_resistance_fOhm_m2": {"r²SCAN": 0.255, "PBEsol": 0.252, "LAK": 0.264}, "added_resistance_fOhm_m2": {"r²SCAN": 0.342, "PBEsol": 0.342, "LAK": 0.341}, "added_as_percent_of_the_clean": {"r²SCAN": 134, "PBEsol": 136, "LAK": 129}, "agreement": "All 3 methods with a value have it raise the resistance, by 129% to 136%.", "in_r²SCAN": {"guest's_neighbours_within_1.25_times_its_shortest_bonds_A": {"Ta": [2.53, 2.53], "Cu": [2.74, 2.74, 2.76, 2.76, 2.76, 2.76, 2.76, 2.76, 2.79, 2.79, 2.85]}, "widening_over_the_clean_boundary_A": 0.12, "grains'_slide_from_the_start_A": 0.35, "largest_change_in_a_distance_under_3.5_A_from_the_start_A": 0.46, "guest's_Bader_charge_e": 0.84}, "notes_on_the_results": {"doubts": ["In r²SCAN and PBEsol and LAK this cell or the clean one lacks the second, refined self-consistent run, so their difference is less sure."]}}], "the_boundary": {"about": "In r²SCAN, for the clean boundary in the periodic bicrystal. A bond joins atoms within 3.05 Å. An atom is disturbed if its neighbours lie, as a root mean square, over a tenth of the shortest bond from their places in either grain.", "lattice_constants_A": [3.576, 3.576, 3.576], "energy_J_m2": 0.893, "excess_volume_A3_per_A2": 0.22, "repeat's_area_A2": 27.9, "the_boundary's_plane_is": "a glide plane", "disturbed_atoms_per_nm2": 43.1, "net_bonds_missing_per_nm2": 21.5, "shortest_distances_A": {"bicrystal": {"Cu–Cu": 2.39}, "bulk": {"Cu–Cu": 2.53}}}, "structure_at_3.59_guests_per_nm2": {"guest's_place_among_the_atoms_between_counted_from_0": 23, "repeat_in_the_plane_A": [[2.5284, 0.0, 0.0], [0.0, 11.0209, 0.0]], "lower_crystal": {"fills_the_heights_below_A": -0.321, "vectors_A": [[-2.5284, 0.0, 0.0], [-1.2642, -5.5105, 0.0], [1.2642, 2.0302, 0.8203]], "atoms_A": [["Cu", -0.001, 2.731, 5.831]]}, "atoms_between_A": [["Cu", 1.264, 10.567, 0.084], ["Cu", -0.001, 5.052, 0.084], ["Cu", -0.001, 1.565, 0.912], ["Cu", 1.264, 7.091, 0.9], ["Cu", 1.264, 3.591, 1.724], ["Cu", -0.001, 9.129, 1.721], ["Cu", -0.001, 5.643, 2.526], ["Cu", 1.264, 0.122, 2.562], ["Cu", 1.264, 7.697, 3.349], ["Cu", -0.001, 2.129, 3.385], ["Cu", -0.001, 9.722, 4.208], ["Cu", 1.264, 4.177, 4.154], ["Cu", 1.264, 0.682, 5.078], ["Cu", -0.001, 6.244, 4.949], ["Cu", -0.001, 2.706, 5.825], ["Cu", 1.263, 8.3, 5.82], ["Cu", 1.263, 4.759, 6.541], ["Cu", -0.001, 10.283, 6.786], ["Cu", -0.001, 6.818, 7.356], ["Cu", 1.263, 1.292, 7.581], ["Cu", -0.001, 3.347, 8.231], ["Cu", 1.263, 8.777, 8.368], ["Cu", 1.263, 5.359, 8.905], ["Ta", -0.001, 10.886, 9.574], ["Cu", -0.001, 7.205, 9.852], ["Cu", 1.264, 2.263, 10.071], ["Cu", -0.001, 4.327, 10.686], ["Cu", 1.263, 8.912, 11.027], ["Cu", 1.263, 6.252, 11.77], ["Cu", 1.263, 0.735, 11.9], ["Cu", 1.263, 4.011, 12.745], ["Cu", -0.001, 9.881, 12.856], ["Cu", 1.264, 7.853, 13.524], ["Cu", -0.001, 2.11, 13.594], ["Cu", -0.001, 5.723, 14.153], ["Cu", 1.264, 0.2, 14.484], ["Cu", 1.263, 3.683, 15.168], ["Cu", -0.001, 9.185, 15.246], ["Cu", 1.263, 7.109, 15.927], ["Cu", -0.001, 1.668, 16.072], ["Cu", -0.001, 5.125, 16.769], ["Cu", 1.263, 10.636, 16.888], ["Cu", -0.001, 8.567, 17.636], ["Cu", 1.263, 3.122, 17.658], ["Cu", -0.001, 1.079, 18.499], ["Cu", 1.263, 6.553, 18.43], ["Cu", 1.263, 10.039, 19.294], ["Cu", -0.001, 4.554, 19.28], ["Cu", -0.001, 8.005, 20.091], ["Cu", 1.263, 2.526, 20.116], ["Cu", 1.263, 5.99, 20.919], ["Cu", -0.001, 0.478, 20.933], ["Cu", -0.001, 3.966, 21.75], ["Cu", 1.263, 9.461, 21.744], ["Cu", 1.263, 1.929, 22.567], ["Cu", -0.001, 7.435, 22.561], ["Cu", -0.001, 10.917, 23.385], ["Cu", 1.263, 5.411, 23.386]], "upper_crystal": {"fills_the_heights_above_A": 23.791, "vectors_A": [[2.5284, 0.0, 0.0], [1.2642, 5.5105, 0.0], [-1.2642, -2.0302, 0.8203]], "atoms_A": [["Cu", 1.263, 3.088, 17.639]]}}, "run_times": ["r²SCAN relaxation between two leads, in our DFT code (94 atoms): 16 s on one H200.", "r²SCAN relaxation of a bicrystal and its third vector, in our DFT code (224 atoms): 22 s on one H100.", "r²SCAN relaxation of a bicrystal and its third vector, in our DFT code (224 atoms): 126 s on 32 vCPUs (AMD EPYC 9755).", "r²SCAN relaxation between two leads, in our DFT code, in which at least one calculation stopped for want of memory: 576 s on 32 vCPUs (AMD EPYC).", "r²SCAN relaxation between two leads, in our DFT code (376 atoms): 47 s on one H100.", "r²SCAN transmission in our DFT code (520 atoms): 583 s on one H100.", "PBEsol transmission in our DFT code (520 atoms): 552 s on one H100.", "LAK transmission in our DFT code (520 atoms): 1,182 s on one H100.", "r²SCAN transmission in our DFT code, 2 runs (130 atoms): 806 to 1,413 s each on 32 vCPUs (Intel Xeon).", "PBEsol transmission in our DFT code, 2 runs (130 atoms): 418 to 874 s each on 32 vCPUs (AMD EPYC).", "LAK transmission in our DFT code, 2 runs (130 atoms): 1,317 to 5,236 s each on 32 vCPUs (Intel Xeon).", "r²SCAN relaxation of a bicrystal and its third vector, in our DFT code, 2 runs (56 atoms): 52 to 122 s each on 16 vCPUs (AMD EPYC 9755).", "r²SCAN relaxation between two leads, in our DFT code (94 atoms): 176 s on 32 vCPUs (Intel Xeon)."]}